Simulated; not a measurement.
{"formula": "MnPt6Zn5", "space_group": "Cmmm", "property": "relaxed structure and formation energy", "method": {"name": "r²SCAN", "program": "our DFT code", "known_error": "On magnetic metals in our tests, it missed measured formation enthalpies by 0.08 eV per atom and volumes by 2% on average. Its competing phases and elements may have used any of our builds. Put on one zero, their energies agreed within 0.13 meV per atom in nine of ten, but about one magnetic run in fifty ended in another state."}, "notes": ["A learned potential took the relaxation's first steps, and DFT finished it. No distortion of lower symmetry was looked for, except any that an order of spins or orbitals brings, so the crystal may be unstable against one.", "The values with spin–orbit coupling rest on a further run, with no atom moved and the spins started along c. All the others leave it out. In our tests on six compounds, our DFT code and VASP differed by 0.01 eV per atom on average in the coupling's effect on the formation energy.", "The hull is built from a list of measured and predicted phases of these elements, in the same method. Most of those were relaxed by a learned potential and then loosely by DFT, which in a few left the potential's cell as it was.", "In our tests the cohesive energies of 22 transition metals missed by 0.4 eV per atom on average, and a compound carries its elements' errors in proportion.", "The states at the Fermi level are averaged over about 0.1 eV.", "A label such as Pt1 counts that element's sites, in the structure's order.", "The formation energy is relative to antiferromagnetic δ-Mn (lower in r²SCAN than its usual form), fcc Pt and hcp Zn.", "Our list of phases has no other structure of this formula, so none was compared.", "r²SCAN can give a metal moments that are too large, or that the real one lacks, and can choose the wrong order."], "values": {"formation_energy_eV_per_atom": -0.647, "energy_above_hull_meV_per_atom": 7, "cohesive_energy_eV_per_atom": 4.37, "band_gap_eV": 0.0, "states_at_fermi_level_per_eV_per_atom": 0.24, "unenhanced_sommerfeld_coefficient_mJ_per_K2_per_mol_of_atoms": 0.56, "density_g_per_cm3": 15.05, "volume_Å3_per_atom": 14.27, "magnetic_order": "antiferromagnetic", "kind_of_order_is_decided_in_this_method": true, "net_moment_μB_per_formula_unit": 0.0, "formation_energy_with_spin_orbit_eV_per_atom": -0.616, "band_gap_with_spin_orbit_eV": 0.0, "states_at_fermi_level_with_spin_orbit_per_eV_per_atom": 0.24, "dimensions_of_bonding": 3, "is_polar": false, "nearest_neighbours_Å": {"Pt–Zn": 2.65, "Mn–Pt": 2.69}, "neighbours": {"Mn": "8 Pt at 2.69 Å and 4 Zn at 2.85 Å [cuboctahedron]", "Pt1": "6 Zn (2 at 2.65, 2 at 2.66 and 2 at 2.68 Å), 2 Mn at 2.69 Å and 4 Pt at 2.86 Å [cuboctahedron]", "Pt2": "7 Zn (3 at 2.66, 1 at 2.67 and 3 at 2.68 Å), 1 Mn at 2.69 Å and 4 Pt (2 at 2.84 and 2 at 2.86 Å) [cuboctahedron]", "Zn1": "8 Pt (4 at 2.66 and 4 at 2.67 Å) and 4 Zn at 2.85 Å [cuboctahedron]", "Zn2": "8 Pt at 2.68 Å, 2 Mn at 2.85 Å and 2 Zn at 2.87 Å [cuboctahedron]", "Zn3": "8 Pt (2 at 2.65 and 6 at 2.66 Å) and 4 Zn (2 at 2.85 and 2 at 2.87 Å) [cuboctahedron]"}, "lowest_mixture_of_other_formulas": [{"formula": "PtZn", "space_group": "P4/mmm", "share_of_atoms": 0.667, "formation_energy_eV_per_atom": -0.632, "structure_is_from": "the Materials Project"}, {"formula": "MnPt2Zn", "space_group": "I4/mmm", "share_of_atoms": 0.333, "formation_energy_eV_per_atom": -0.699, "structure_is_from": "the Materials Project"}], "energy_above_that_mixture_meV_per_atom": 7}, "structure": {"cell": {"a": 4.039, "b": 12.118, "c": 6.998}, "sites": [["Mn", "2a", 0, 0, 0], ["Pt", "4l", 0, 0.5, 0.2531], ["Pt", "8n", 0, 0.1673, 0.2517], ["Zn", "2d", 0, 0, 0.5], ["Zn", "4i", 0, 0.334, 0], ["Zn", "4j", 0, 0.3339, 0.5]], "relaxed_in": "r²SCAN", "before_relaxation": {"source": "a calculated one from the Alexandria database", "space_group": "Cmmm", "cell": {"a": 4.072, "b": 12.177, "c": 7.096}, "sites": [["Mn", "2a", 0, 0, 0], ["Pt", "4l", 0, 0.5, 0.2513], ["Pt", "8n", 0, 0.167, 0.2501], ["Zn", "2d", 0, 0, 0.5], ["Zn", "4i", 0, 0.3348, 0], ["Zn", "4j", 0, 0.3337, 0.5]]}}, "notes_on_the_results": {"notes": ["The relaxed crystal is itself among the listed phases, one from Alexandria."]}, "run_times": {"relaxation_and_ground_state": ["The learned potential PET-OMat, first guess at the structure, which DFT may not use (12 atoms): 11 s on 4 vCPUs (AMD EPYC).", "Our DFT code, r²SCAN single point (12 atoms, 48 k-points, spin-polarised): 17 s on 4 vCPUs (AMD EPYC).", "Our DFT code, r²SCAN single point, 10 runs (spin-polarised): from 9 s (12 atoms, 300 k-points, light settings) to 30 s (24 atoms, 144 k-points, light settings) on 16 vCPUs (AMD EPYC), summing to 3.1 min.", "Our DFT code, r²SCAN relaxation, 3 runs (spin-polarised): from 18 s (12 atoms, 216 k-points, 5 steps) to 56 s (24 atoms, 240 k-points, 4 steps) on 16 vCPUs (AMD EPYC), summing to 1.8 min.", "Our DFT code, r²SCAN single point with band energies (24 atoms, 240 k-points, bands at 120 k-points, spin-polarised): 66 s on 16 vCPUs (AMD EPYC).", "Our DFT code, r²SCAN single point with density of states (24 atoms, 64 k-points, 512-point k-mesh for the density of states, spin-polarised): 44 s on 16 vCPUs (AMD EPYC).", "Our DFT code, r²SCAN+SOC single point with density of states (24 atoms, 64 k-points, 512-point k-mesh for the density of states): 5.1 min on 16 vCPUs (Intel Xeon).", "Together these used 3.2 vCPU-hours."]}}